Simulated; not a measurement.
{"formula": "ZrCo5Zn7", "space_group": "Imm2", "property": "magnetocrystalline anisotropy and orbital moments", "method": {"name": "r²SCAN with spin–orbit coupling, in the projected form, by second variation, summed by tetrahedra, without the spins' canting", "program": "dft", "known_error": "On 20 ferromagnetic metals in our tests, given their measured structures and orders, it had the measured easy direction for 16 and the anisotropy constant within a factor of two for 10, but another order can reverse its sign. r²SCAN has no unique form for spins that can tilt. On 60 random magnets with small cells, in the DFT code but with smearing, older PAW data and coarser k-meshes, the spin–orbit part in its multicollinear form, which we trust less, differed from the projected form's by a median of 21%, and had the other sign for 6."}, "notes": ["The anisotropy field is 2K/M, the magnetic hardness is √(K/μ₀M²), and the bound on the energy product is for a coercivity as large as that field.", "The anisotropy is for 0 K, and includes the dipolar energy. We haven't tested the orbital moments against measurements.", "An element's sites are numbered as they come in the structure.", "The remaining notes are on the crystal's structure and ground state.", "r²SCAN puts the magnetic metals Cr, Fe and Co too low in energy beside many of their compounds, so one that has been made can seem unstable, most of all where that element is among its competing phases.", "r²SCAN can give a metal moments that are too large, or that the real one lacks, and can choose the wrong order."], "values": {"anisotropy_constant_MJ_per_m3": 0.16, "anisotropy_energy_meV_per_magnetic_atom": 0.034, "easy_axis": "c", "hard_axis": "a", "direction_is_clear_of_the_k_point_error": true, "anisotropy_field_T": 0.75, "magnetic_hardness_parameter": 0.84, "bound_on_the_energy_product_kJ_per_m3": 55, "spin_magnetisation_T": 0.53, "orbital_moments_μB": {"spins along c": {"Zr": -0.002, "Co1": 0.085, "Co2": 0.079, "Zn1": -0.002, "Zn2": -0.002, "Zn5": 0.001}, "spins along b": {"Zr": 0.003, "Co1": 0.088, "Co2": 0.075, "Zn1": 0.0, "Zn2": -0.001, "Zn5": -0.002}}}, "structure": {"cell": {"a": 4.825, "b": 8.464, "c": 8.497}, "sites": [["Zr", "2a", 0, 0, 0], ["Co", "2b", 0, 0.5, 0.3001], ["Co", "8e", 0.2465, 0.2425, 0.7843], ["Zn", "2a", 0, 0, 0.3485], ["Zn", "2a", 0, 0, 0.6712], ["Zn", "2b", 0, 0.5, 0.7496], ["Zn", "4d", 0, 0.2912, 0.5312], ["Zn", "4d", 0, 0.3433, 0.0338]], "relaxed_in": "r²SCAN", "starting_structure": "a calculated one from the Alexandria database"}, "ground_state": {"method": "r²SCAN", "program": "dft", "energy_above_hull_meV_per_atom": 21, "magnetic_order": "ferromagnetic"}, "notes_on_the_results": {"notes": ["Spin–orbit coupling is added to the collinear state by second variation. In r²SCAN the spin moments within atomic spheres are Zr 0.03, Co1 1.85, Co2 1.63 μB.", "The easiest direction is c. Spins along b cost 0.0341 meV per magnetic atom more, and along a, the hardest, 0.0454. The barrier between the first two is K = 0.157 MJ/m³, to within about 0.037 from the k-points and how they are summed.", "In meV per magnetic atom, the energy along b less that along c is made of +0.054 from spin–orbit coupling in second variation with smearing, −0.003 from removing the smearing and −0.017 from the dipolar fields between the atoms (without a sample's shape). Half the change in each element's spin–orbit energy is Zr −0.001, Co +0.073, Zn −0.019. That splits what two elements cause together equally between them, and would add up to the first part if second order were exact.", "Orbital moments are means over a site's atoms, projected on orthogonalised (Löwdin) atomic orbitals, in second variation, and positive where parallel to the atom's spin.", "The dipolar part is summed over the spin density of the run without spin–orbit coupling. It leaves out each atom's field on itself, taking an atom to be all the points that lie nearest to it. With touching spheres as the atoms, it would be −0.016 meV per magnetic atom, in place of −0.017.", "In its projected form, r²SCAN sees the spin density only along the direction that is being tested, so a tilt of the spins away from that direction has no exchange field. Symmetry lets the spins cant when they lie along some of these directions. The projected form leaves out the energy of that canting, which can exceed the whole anisotropy, and reverse its sign.", "The finest k-mesh has 2,880 points. The directions' energies are summed on it by tetrahedra, which have no smearing but converge more slowly with the k-mesh. The density, the spin and orbital moments and the elements' shares have a Gaussian smearing of 0.1 eV. The PAW data and the cutoff, of 561 eV, are the defaults of the DFT code."]}, "run_times": {"this_property": ["r²SCAN single point (13 atoms, 360 k-points, spin-polarised): 84 s on 8 vCPUs (Intel Xeon).", "NumPy and SciPy, dipolar sum over the spin density: 8 s on 8 vCPUs (Intel Xeon).", "r²SCAN single point with force-theorem magnetic anisotropy, continued from the converged state (13 atoms, 360 k-points, 2,880-point k-mesh for the non-self-consistent bands, spin-polarised): 16 min on 8 vCPUs (Intel Xeon).", "Together these used 2.3 vCPU-hours."]}}